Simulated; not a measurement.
{"formula": "La4Pd12Cu", "space_group": "Im-3m", "property": "optical response and colour of a metal", "method": {"name": "r²SCAN", "program": "dft", "known_error": "In our tests on 21 metals, its reflectance near 633 nm missed the measured one by 4 percentage points in the median, but by 19 to 28 in copper, TiN and AuAl₂, and in an earlier test by 38 in VN."}, "notes": ["The spectrum is that of independent particles, without local fields or spin–orbit coupling. The free electrons' damping isn't calculated, but taken as 0.1 eV. The transitions between bands are smeared by 0.1 eV, and their lifetimes, which would smooth peaks and dips, are left out.", "A reflectance is a flat surface's at normal incidence, and the colour is that of its mirror reflection in daylight. They and ε are means over polarisations. The film is free-standing and has that mean ε, and the sunlight is AM1.5G. The sphere is far smaller than the wavelength, and a value for a range is a mean over photon energy.", "r²SCAN misplaces the f levels of La, so the transitions from or to them are unreliable.", "The lowest plasmon is taken as the first energy at which ε₁ rises through zero with an ε₂ under 2, or under 5 if that zero is sharp. The strongest peak of energy loss can lie far higher. Over 8 eV ε₁ often grazes zero, so the plasmon can be many eV wide, and another zero could have counted. Its energy hasn't been tested against measurement."], "structure": {"cell": {"a": 8.569}, "sites": [["La", "8c", 0.25, 0.25, 0.25], ["Pd", "12d", 0.25, 0, 0.5], ["Pd", "12e", 0.2887, 0, 0], ["Cu", "2a", 0, 0, 0]], "relaxed_in": "r²SCAN", "starting_structure": "a guess, made by putting other elements into another crystal's structure, and relaxing or resizing it with learned potentials"}, "values": {"unscreened_plasma_energy_of_free_electrons_eV": 3.69, "lowest_plasmon_eV": 9.88, "interband_onset_eV": null, "reflectance_percent": {"450 nm": 49, "550 nm": 49, "633 nm": 45, "650 nm": 45}, "permittivity_at_633_nm": {"ε1": 13, "ε2": 16}, "interband_ε2": {"0.5 eV": 21, "0.75 eV": 13, "1 eV": 6.6, "1.25 eV": 11, "1.5 eV": 16, "2 eV": 16, "3 eV": 21, "5 eV": 9.9}, "colour_CIELAB": {"L*": 75, "a*": -3, "b*": -1, "C*": 3}, "sunlight_absorbed_by_an_opaque_piece_percent": 52, "daylight_through_a_10_nm_film_percent": 22, "absorption_of_a_small_sphere_in_water_um2_per_um3": {"400 to 700 nm": 9.8, "700 to 1350 nm": 4.7}, "mean_interband_ε2_from_800_to_2500_nm": 12}, "ground_state": {"method": "r²SCAN", "program": "dft", "energy_above_hull_meV_per_atom": 0, "magnetic_order": "none"}, "notes_on_the_results": {"notes": ["The mean ε₁ first rises through zero at 0.91 eV, but with an ε₂ of 8.6 that is too damped to count as a plasmon. The lowest zero that is sharp, or has little loss, is the plasmon at 9.88 eV.", "Up to 8 eV, the mean ε₂ of the transitions between bands has a local peak of 21 at 2.4 eV. It is already over 1 at 0.3 eV, the lowest energy that is looked at, so no onset is given. A clear window, in which it stays under 1 just above the plasmon, is looked for only where the plasmon lies under 5 eV.", "Between 0.5 and 5 eV, a small sphere of it in water absorbs with its most prominent peak at 0.89 eV, where its cross-section for each volume is 9.9 μm² per μm³ and ε is −1.3 + 9.1i. By 5 eV that cross-section has risen further, to 54. The sphere's plasmon needs ε₁ near −3.5 and a small ε₂."]}, "run_times": {"this_property": ["r²SCAN single point with independent-particle optics (17 atoms, 6×6×6 k-mesh, 340 bands, k·p interpolation between the k-points): 3.0 min on 4 vCPUs (AMD EPYC)."]}}